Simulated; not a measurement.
{"material": "amorphous Si₆₆Al₂₂La₁₂ oxide", "family": "silicate glasses and oxynitrides", "design": {"base": "Si", "second": "La", "second_percent": 12, "third": "Al", "third_percent": 22, "fourth": null, "fourth_percent": 0, "nitrogen": 0}, "nominal_atomic_percent": {"Al": 7.77, "La": 4.24, "O": 64.66, "Si": 23.32}, "method": "The learned potential PET-MAD-S 1.6 cooled 6 melts of about 100 atoms (starting temperature 3800 to 4400 K) at 84 to 97 K/ps, with its pressure corrected to DFT's, to 45% of their starting temperature, and then to 300 K in a few ps. r²SCAN+rVV10 then relaxed each glass's atoms and volume at 0 K. Springs kept the hot anions from pairing. So fast a quench leaves more disorder than a real glass has, and the composition may really crystallise or unmix. VASP then calculated the cells in r²SCAN+rVV10 at one k-point, without spin. A cell counts as relaxed if no force is over 0.15 eV/Å. A learned potential proposes how the ions follow a strain or a field, and directions in which it slides are pinned. That can leave one cell's modulus a fifth too high. The moduli are Voigt's averages, an upper bound. Neighbours are counted within 1.32 times the cation's usual distance to its three nearest anions, and their means are over the cations. The mean bond length averages each kind of bond's median. The formation energy is from the elements' crystals and molecules, whose runs had their own cutoff and k-meshes, with no correction. ε∞ and the Born charges are plain r²SCAN's. The spectrum is VASP's r²SCAN+U, with a U of 3 eV on La's 4f shell, in Dudarev's form. It is of independent electrons on a 2×2×2 mesh, with the empty bands raised by HSE06's shift from r²SCAN+U's levels. Tauc's line is fitted where α is 30,000 to 200,000 per cm, and no gap is given where it ends well below the cells' lowest transitions. The index is at 633 nm, from ε∞ in a finite field, with that spectrum's dispersion.", "check_against_measurements": {"summary": "Against measurements on dense films and bulk glasses of oxides and oxynitrides, this method's mean error, and its root-mean-square error in a change, were: density 1% low and 5% (45 cases); Young's modulus 18% low and 21% (29 cases); index 1% high and 3% (34 cases); dielectric constant κ 3% low and 37% (76 cases); Tauc gap 13% low and 23% (31 cases, and 1 with no value). Over amorphous materials of all sorts, they were 1% high and 2% for 50 bond lengths, and 1% high and 13% for 53 coordination numbers. No formation energy or thermal conductivity was compared. Those cases had no U on La, so the Tauc gap and the index with it haven't been compared with measurements.", "properties": {"density": {"bar": "met", "least_change_taken_as_resolved": "12%"}, "Young's modulus": {"bar": "missed, with an error in a change of 21% (23% among films), against a bar of 11% and 64% for predicting no change", "least_change_taken_as_resolved": "26%"}, "refractive index": {"bar": "missed, with an error in a change of 4.1% among films, against a bar of 3.5% and 19% for predicting no change", "least_change_taken_as_resolved": "7%"}, "dielectric constant κ": {"bar": "missed, with an error in a change of 37% (45% among films), against a bar of 15% and 90% for predicting no change", "least_change_taken_as_resolved": "57%"}, "Tauc gap": {"bar": "missed, with an error in a change of 23%, against a bar of 9% and 39% for predicting no change", "least_change_taken_as_resolved": "26%"}, "mean bond length": {"bar": "missed, with an error in a change of 2.7% among films, against a bar of 2% and 22% for predicting no change", "least_change_taken_as_resolved": "4%"}, "mean coordination number": {"bar": "missed, with an error in a change of 13% (15% among films), against a bar of 10% and 69% for predicting no change", "least_change_taken_as_resolved": "17%"}}}, "density_g_per_cm3": {"mean": 3.036, "standard_error": 0.037, "cells": 6}, "youngs_modulus_gpa": {"mean": 75.995, "standard_error": 4.368, "cells": 5}, "refractive_index": {"mean": 1.598, "standard_error": 0.009, "cells": 4}, "static_dielectric_constant": {"mean": 7.102, "standard_error": 0.44, "cells": 4}, "tauc_gap_ev": {"mean": 6.553, "standard_error": 0.069, "cells": 4}, "mean_coordination": {"mean": 4.325, "standard_error": 0.036, "cells": 6}, "mean_bond_length_angstrom": {"mean": 1.818, "standard_error": 0.01, "cells": 6}, "formation_energy_ev_per_atom": {"mean": -3.116, "standard_error": 0.008, "cells": 6}, "reuss_lower_bound_on_youngs_modulus_gpa": 68.213, "neighbours": {"Al": {"O": {"number": 4.085, "median_distance_angstrom": 1.761}}, "La": {"O": {"number": 6.56, "median_distance_angstrom": 2.541}}, "O": {"Al": {"number": 0.495, "median_distance_angstrom": 1.761}, "La": {"number": 0.423, "median_distance_angstrom": 2.541}, "Si": {"number": 1.446, "median_distance_angstrom": 1.625}}, "Si": {"O": {"number": 4.007, "median_distance_angstrom": 1.625}}}, "spectrum": {"note": "Near and below the gap it includes the defect states that so fast a quench leaves.", "photon_energy_ev": [5.6, 6.1, 6.6, 7.1, 7.6, 8.1, 8.6, 9.1, 9.6], "epsilon_2": [0.0, 0.001, 0.021, 0.11, 0.357, 0.699, 1.055, 1.321, 1.564]}, "notes_on_the_results": {"remarks": ["Cell 6 gave no elastic constants. They came out unstable, which this method's noise can cause.", "HSE06's highest filled and lowest empty levels at Γ, which may be a defect's, lie 6.12, 5.92, 6.25, 6.16 eV apart in the cells. It puts the six levels on each side of the gap 1.23 eV further apart, on average, than r²SCAN+U does.", "Tauc's line is fitted to the cells' mean r²SCAN+U spectrum of independent electrons, raised by that much, where α is 30,000 to 200,000 cm⁻¹. α first reaches 10,000 cm⁻¹ at 6.90 eV and 100,000 cm⁻¹ at 7.80 eV.", "The cells' own indices are 1.586, 1.603, 1.619, 1.581, and those cells' mean density is 3.046 g/cm³."]}, "run_times": ["melt and quench on the learned potential PET-MAD-S 1.6 (with VASP's single points, to correct its pressure), 6 runs (99 to 102 atoms): 3,065 to 5,048 s each on 4 vCPUs (Intel Xeon).", "r²SCAN+rVV10 relaxation in VASP, 6 runs (99 to 102 atoms): 400 to 769 s each on 16 vCPUs (AMD EPYC).", "r²SCAN response to a field in VASP, 4 runs (99 to 102 atoms): 812 to 1,872 s each on 16 vCPUs (AMD EPYC, Intel Xeon).", "r²SCAN+rVV10 force constants in VASP, 4 runs (99 to 102 atoms): 610 to 1,129 s each on 16 vCPUs (AMD EPYC).", "r²SCAN+rVV10 elastic constants in VASP, 5 runs (99 to 102 atoms): 826 to 1,366 s each on 16 vCPUs (AMD EPYC, Intel Xeon).", "HSE06 levels in VASP, 4 runs (99 to 102 atoms): 158 to 233 s each on 16 vCPUs (AMD EPYC, Intel Xeon).", "r²SCAN response to a field in VASP (again, by damped steps, as the Born charges had missed their sum rule) (99 atoms): 1,349 s on 16 vCPUs (Intel Xeon).", "r²SCAN+rVV10 elastic constants in VASP, with no result: 1,420 s on 16 vCPUs (Intel Xeon).", "r²SCAN+U levels in VASP, 4 runs (99 to 102 atoms): 151 to 273 s each on 4 vCPUs (AMD EPYC, Intel Xeon).", "r²SCAN+U optical spectrum in VASP, 4 runs (99 to 102 atoms): 453 to 596 s each on 16 vCPUs (AMD EPYC, Intel Xeon)."]}